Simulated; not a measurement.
{"formula": "La2Al2Ge3", "space_group": "C2/m", "property": "band gap", "method": {"name": "HSE06, without phonons or spin–orbit coupling", "program": "dft", "known_error": "In our tests HSE06 closed several narrow gaps, of up to 0.3 eV, and an optical one of 0.75 eV. A zero can also be false where the real crystal has a lower symmetry."}, "values": {"band_gap_eV": 0.0}, "structure": {"cell": {"a": 16.098, "b": 4.298, "c": 12.003, "beta": 126.36}, "sites": [["La", "4i", 0.1023, 0, 0.447], ["La", "4i", 0.2324, 0, 0.8387], ["Al", "4i", 0.0887, 0, 0.1522], ["Al", "4i", 0.4536, 0, 0.1863], ["Ge", "4i", 0.1076, 0, 0.9564], ["Ge", "4i", 0.3459, 0, 0.7001], ["Ge", "4i", 0.4215, 0, 0.3738]], "relaxed_in": "r²SCAN", "starting_structure": "a calculated one from the Alexandria database"}, "ground_state": {"method": "r²SCAN", "program": "dft", "energy_above_hull_meV_per_atom": 17, "band_gap_eV": 0.0, "magnetic_order": "none"}, "run_times": {"this_property": ["HSE06 single point with band energies (14 atoms, 54 k-points, bands at 12 k-points): 8.4 min on 16 vCPUs (AMD EPYC)."]}}